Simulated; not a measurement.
{"formula": "Ca(ClO4)2·4H2O", "space_group": "P-1", "property": "effective masses", "method": {"name": "r²SCAN+rVV10 without spin–orbit coupling or phonons, as the bare bands' conductivity masses, averaged over each edge's carriers at 300 K", "program": "The DFT code and BoltzTraP2 26.3.1", "known_error": "We have no test on bands as narrow as its holes', whose masses depend strongly on the functional, and whose real carriers often hop as small polarons, while in our tests the electrons' masses of 12 semiconductors were 8% off HSE06's."}, "notes": ["A carrier's mass is the harmonic mean over directions.", "The distance to the next band is the least at one k-point, among the states within 0.1 eV of the edge.", "A density-of-states mass gives the effective density of states at 300 K, and can lie under the conductivity mass where a band isn't parabolic.", "Values are capped at 50 mₑ. A heavier mass is only rough, and the interpolation's noise can make it far too light.", "Coordinates of k are in the reciprocal axes of the conventional cell.", "The remaining notes are on the crystal's structure and ground state.", "The gap in r²SCAN+rVV10 is typically 20 to 30% too narrow, by our tests."], "values": {"electron_mass_mₑ": 0.59, "electron_masses_by_direction_mₑ": {"at 19° from the normal to the bc plane": 0.57, "at 16° from b": 0.59, "at 9° from the normal to the ab plane": 0.62}, "electron_density_of_states_mass_mₑ": 0.58, "effective_density_of_conduction_states_at_300_K_per_cm3": 1.1e+19, "conduction_bottom_at": "Γ", "distance_to_the_next_conduction_band_eV": 0.77, "hole_mass_mₑ": 30, "hole_masses_by_direction_mₑ": {"at 7° from b": 12, "at 23° from [101]": "over 50", "at 19° from [10−1]": "over 50"}, "hole_density_of_states_mass_mₑ": 15, "effective_density_of_valence_states_at_300_K_per_cm3": 1.4e+21, "valence_top_at": "zone-boundary point k = (0.5, 0.5, 0.5)", "distance_to_the_next_valence_band_eV": 0.03}, "structure": {"cell": {"a": 5.329, "b": 7.8, "c": 11.251, "alpha": 81.65, "beta": 90.4, "gamma": 89.54}, "sites": [["Ca", "2i", 0.0105, 0.2673, 0.2583], ["H", "2i", 0.1763, 0.5925, 0.3211], ["H", "2i", 0.1703, 0.996, 0.8827], ["H", "2i", 0.2955, 0.9403, 0.2881], ["H", "2i", 0.2956, 0.8278, 0.9486], ["H", "2i", 0.3153, 0.5875, 0.2018], ["H", "2i", 0.3153, 0.6847, 0.543], ["H", "2i", 0.4312, 0.5591, 0.6494], ["H", "2i", 0.4554, 0.0616, 0.1972], ["Cl", "2i", 0.1818, 0.1656, 0.5837], ["Cl", "2i", 0.2616, 0.3371, 0.9388], ["O", "2i", 0.069, 0.7737, 0.3909], ["O", "2i", 0.0667, 0.2243, 0.9066], ["O", "2i", 0.1852, 0.9777, 0.6051], ["O", "2i", 0.2398, 0.2245, 0.459], ["O", "2i", 0.2395, 0.3597, 0.0636], ["O", "2i", 0.2441, 0.5043, 0.8648], ["O", "2i", 0.2448, 0.886, 0.8695], ["O", "2i", 0.2618, 0.514, 0.2744], ["O", "2i", 0.2744, 0.6138, 0.6178], ["O", "2i", 0.287, 0.0453, 0.2308], ["O", "2i", 0.3645, 0.2311, 0.6594], ["O", "2i", 0.4934, 0.738, 0.0799]], "relaxed_in": "r²SCAN+rVV10", "starting_structure": "a calculated one from the Materials Project"}, "ground_state": {"method": "r²SCAN+rVV10", "program": "dft", "energy_above_hull_meV_per_atom": 30, "magnetic_order": "none"}, "notes_on_the_results": {"notes": ["Holes, whose edge lies at the zone-boundary point k = (0.5, 0.5, 0.5): 12.5 mₑ at 7° from b, 76 at 23° from [101] and 140 at 19° from [10−1], with a harmonic mean of 30.0. Their density-of-states mass, with all bands and valleys, is 14.8 mₑ. At the edge's own wavevector, the next band lies 0.16 eV lower. Among the states within 0.1 eV of the edge, that vertical distance falls to about 0.03 eV."]}, "run_times": {"this_property": ["r²SCAN+rVV10 single point with band energies, 5 runs (46 atoms, 24 k-points): from 15 s (bands at 61 k-points) to 46 s (bands at 320 k-points) on 16 vCPUs (AMD EPYC), summing to 2.6 min.", "BoltzTraP2, band interpolation and Boltzmann transport (46 atoms, 12 bands, 561 irreducible k-points): 8 s on 4 vCPUs (AMD EPYC).", "Together these used 43 vCPU-minutes."]}}